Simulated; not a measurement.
{"formula": "MgTiCo2", "space_group": "P4/mmm", "property": "magnetic ground state among collinear orders", "method": {"name": "r²SCAN", "program": "dft", "known_error": "On metals of V to Ni other than oxides and halides in our tests, it told rightly whether a magnet has a net moment or is an antiferromagnet in 82 of 96, made strong magnets' net moments 14% too large on average, and gave moments to 13 of 22 that have no magnetic order. Its competing phases and elements may have used any of our builds. Put on one zero, their energies agreed within 0.13 meV per atom in nine of ten, but about one magnetic run in fifty ended in another state."}, "notes": ["The moments are spins alone, and a site's is that within a sphere whose radius is about 0.4 of its atom's shortest bond.", "r²SCAN puts the magnetic metals Cr, Fe and Co too low in energy beside many of their compounds, so one that has been made can seem unstable, most of all where that element is among its competing phases.", "Plain r²SCAN's moments in the antiferromagnetic metals that we tested were about right where the measured ones are large, but 1 to 2 μB too high where those are about 2 μB or less. Plain r²SCAN also gives moments, small or large, to many metals that have no magnetic order."], "caution": "Some of these results are doubtful; see the notes after them.", "values": {"magnetic_order": "antiferromagnetic", "kind_of_order_is_decided_in_this_method": true, "net_moment_μB_per_formula_unit": 0.0, "site_moments_μB": {"Co": [1.03, -1.03]}, "list_of_orders": [{"order": "the ground state's order (spins opposed in half of the Co–Co pairs at 2.94 Å and none at 2.98 Å)", "energy_meV_per_magnetic_atom": -32}, {"order": "spins opposed in none of the Co–Co pairs at 2.94 Å and all at 2.98 Å", "energy_meV_per_magnetic_atom": -19.2}, {"order": "spins opposed in all of the Co–Co pairs at 2.94 Å and none at 2.98 Å (0.8 μB on Co)", "energy_meV_per_magnetic_atom": -6.7}, {"order": "Co opposed to Ti (spins opposed in all of the Co–Ti pairs at 2.56 Å, none of the Co–Co pairs at 2.94 Å and none at 2.98 Å) (0.4 μB on Ti and 0.6 μB on Co)", "energy_meV_per_magnetic_atom": 0}]}, "structure": {"cell": {"a": 4.187, "c": 3.001}, "sites": [["Mg", "1a", 0, 0, 0], ["Ti", "1c", 0.5, 0.5, 0], ["Co", "2e", 0, 0.5, 0.5]], "relaxed_in": "r²SCAN", "starting_structure": "a calculated one from the Alexandria database"}, "ground_state": {"method": "r²SCAN", "program": "dft", "energy_above_hull_meV_per_atom": 122}, "notes_on_the_results": {"notes": ["By their coarse meshes of k-points, the list's energies can be several meV off.", "Another structure of this formula, one from Alexandria in space group P4/mmm too but with its atoms arranged differently, lies 88 meV per atom below the crystal.", "Spins are opposed in half of the Co–Co pairs at 2.96 Å and in none at 3.00 Å. The spins form alternating (110) layers, 3.0 Å apart.", "This is the lowest state found from ten collinear starts. The list's distances and energies, per Co, are from rougher runs with fewer k-points, on the structure relaxed from parallel spins. With the two compared states relaxed and with the full k-points, this state lies 37 meV per Co below the state that parallel spins led to. Some spins of a parallel start turned over by themselves, so there is no relaxed parallel state to compare with. The list leaves out further states, from −6.3 up.", "In its magnetic order, a distortion strains the crystal by up to 1.0%, which is averaged out in the structure that is given."]}}